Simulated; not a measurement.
{"formula": "Ba4AuSn", "space_group": "C2/c", "property": "relaxed structure and formation energy", "method": {"name": "r²SCAN", "program": "dft", "known_error": "On alloys and other crystals with few anions or none in our tests, it missed measured formation enthalpies by 0.05 eV per atom and volumes by 1.5% on average. Its competing phases and elements may have used any of our builds. Put on one zero, their energies agreed within 0.13 meV per atom in nine of ten, but about one magnetic run in fifty ended in another state."}, "notes": ["A learned potential took the relaxation's first steps, and DFT finished it. No distortion of lower symmetry was looked for, except any that an order of spins or orbitals brings, so the crystal may be unstable against one.", "The values with spin–orbit coupling rest on a further run, with no atom moved and the spins started along c. All the others leave it out.", "The hull is built from a list of measured and predicted phases of these elements, in the same method. Most of those were relaxed by a learned potential and then loosely by DFT, which in a few left the potential's cell as it was.", "In our tests the cohesive energies of 22 transition metals missed by 0.4 eV per atom on average, and a compound carries its elements' errors in proportion.", "The states at the Fermi level are averaged over about 0.1 eV.", "A label such as Ba1 counts that element's sites, in the structure's order.", "The formation energy is relative to bcc Ba, fcc Au and grey Sn.", "Our list of phases has no other structure of this formula, so none was compared.", "r²SCAN puts grey tin, the reference for Sn, about 0.1 eV per atom too far below white tin, the metal (against the real difference in Mehl et al., arXiv:2010.07168). So a metal's formation energy can be about 0.1 eV too high for each Sn atom, as our fit to measured intermetallics also finds, with a wide scatter. That changes its energy above the hull only where elemental Sn is a competing phase.", "r²SCAN can give a metal moments that are too large, or that the real one lacks, and can choose the wrong order."], "values": {"formation_energy_eV_per_atom": -0.589, "energy_above_hull_meV_per_atom": 76, "cohesive_energy_eV_per_atom": 3.06, "band_gap_eV": 0.0, "states_at_fermi_level_per_eV_per_atom": 0.69, "unenhanced_sommerfeld_coefficient_mJ_per_K2_per_mol_of_atoms": 1.63, "density_g_per_cm3": 5.27, "volume_Å3_per_atom": 45.39, "magnetic_order": "ferromagnetic", "kind_of_order_is_decided_in_this_method": true, "net_moment_μB_per_formula_unit": 0.26, "formation_energy_with_spin_orbit_eV_per_atom": -0.592, "band_gap_with_spin_orbit_eV": 0.0, "states_at_fermi_level_with_spin_orbit_per_eV_per_atom": 0.71, "dimensions_of_bonding": 3, "is_polar": false, "nearest_neighbours_Å": {"Ba–Au": 3.28, "Ba–Sn": 3.59}, "neighbours": {"Ba1": "2 Sn at 3.59 and 3.65 Å, 2 Au at 3.61 and 3.68 Å and 8 Ba at 4.01 to 4.73 Å", "Ba2": "2 Au at 3.28 and 3.40 Å, 2 Sn at 3.62 and 3.63 Å and 9 Ba at 4.01 to 4.73 Å", "Au": "8 Ba at 3.28 to 3.68 Å", "Sn": "8 Ba at 3.59 to 3.65 Å"}, "shortest_distances_of_other_pairs_Å": {"Au–Au": 3.96}, "lowest_mixture_of_other_formulas": [{"formula": "Ba2Au", "space_group": "Fd-3m", "share_of_atoms": 0.5, "formation_energy_eV_per_atom": -0.562, "structure_is_from": "Alexandria"}, {"formula": "Ba2Sn", "space_group": "Pnma", "share_of_atoms": 0.5, "formation_energy_eV_per_atom": -0.769, "structure_is_from": "the Materials Project"}], "energy_above_that_mixture_meV_per_atom": 76}, "structure": {"cell": {"a": 10.817, "b": 15.715, "c": 7.913, "beta": 125.92}, "sites": [["Ba", "8f", 0.1218, 0.1824, 0.0911], ["Ba", "8f", 0.2094, 0.4454, 0.2808], ["Au", "4e", 0, -0.0008, 0.25], ["Sn", "4e", 0, 0.6324, 0.25]], "relaxed_in": "r²SCAN", "before_relaxation": {"source": "a calculated one from the Alexandria database", "space_group": "C2/c", "cell": {"a": 10.894, "b": 15.633, "c": 7.955, "beta": 125.64}, "sites": [["Ba", "8f", 0.1219, 0.1822, 0.0937], ["Ba", "8f", 0.2033, 0.4446, 0.2745], ["Au", "4e", 0, 0.0001, 0.25], ["Sn", "4e", 0, 0.6344, 0.25]]}}, "run_times": {"relaxation_and_ground_state": ["The learned potential PET-MAD, first guess at the structure, which DFT may not use (12 atoms): 16 s on 4 vCPUs (AMD EPYC).", "r²SCAN single point, 2 runs (12 atoms): 22 s (60 k-points, light settings) and 44 s (3×3×3 k-mesh, spin-polarised) on 4 vCPUs (Intel Xeon).", "r²SCAN single point, 7 runs (12 atoms, 60 k-points, spin-polarised, light settings): 20 to 58 s each on 16 vCPUs, summing to 3.8 min.", "r²SCAN relaxation, 4 runs (12 atoms): from 18 s (168 k-points, 3 steps) to 59 s (168 k-points, spin-polarised, 4 steps) on 16 vCPUs, summing to 2.9 min.", "r²SCAN single point with band energies (12 atoms, 168 k-points, bands at 125 k-points, spin-polarised): 60 s on 16 vCPUs (AMD EPYC).", "r²SCAN single point with density of states (12 atoms, 36 k-points, 288-point k-mesh for the density of states, spin-polarised): 26 s on 16 vCPUs (AMD EPYC).", "r²SCAN+SOC single point with density of states (12 atoms, 36 k-points, 288-point k-mesh for the density of states): 4.8 min on 16 vCPUs (Intel Xeon).", "Together these used 3.6 vCPU-hours."]}}